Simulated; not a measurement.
{"formula": "TmAl3(BO3)4", "space_group": "R32", "property": "Seebeck coefficient against doping and temperature", "of": {"carriers": "electrons"}, "method": {"name": "Boltzmann equation at a constant relaxation time, on r²SCAN's bands with spin–orbit coupling", "program": "VASP 6.6.1 and BoltzTraP2 26.3.1", "known_error": "In our only tests with gaps over 1 eV in r²SCAN, on three oxides and TiCoSb, whose gaps reach 2.2 eV, it fell short of all 14 measured coefficients, typically by a third."}, "notes": ["The bands are VASP's, with its own PAW files, since our DFT code can't give spin–orbit coupling with the PAW files that we made to hold 4f in the core. So their gap without the coupling can differ from the ground state's.", "BoltzTraP2 interpolated the bands from 85 k-points that symmetry leaves distinct, and misses further points near the edges by about 1 meV.", "Each mass is that of one parabolic band with as many electrons and the same conductivity or Seebeck coefficient.", "The values without an axis are for grains of all orientations side by side.", "While one sign of carrier conducts, the coefficient depends on how the relaxation time changes with energy, and not on its length. The second set of values has scattering in proportion to the density of states, which in doped crystals missed measurements by more, nearly always falling short, and sometimes had the wrong sign.", "The highest power factor is sought among the dopings of 10¹⁷ to 10²¹ per cm³ that give the coefficient the carriers' own sign, and leave the Fermi level within 0.5 eV of the gap.", "Doping only moves the Fermi level in the static crystal's bands, which is crude at 10²¹ per cm³. Phonon drag and polarons are left out, and whether the crystal can be so doped or so heated isn't calculated.", "The remaining notes are on the crystal's structure and ground state.", "Tm is calculated as trivalent, with its 4f electrons held in the core, so their moment and levels are left out. Its PAW file is pslibrary's, regenerated with an added f projector that was set by agreement with VASP.", "Tm's empty 4f level may really lie below the conduction band, and narrow the gap.", "The gap in r²SCAN is usually too narrow, unless a real 4f level lies inside it."], "values": {"net_doping_per_cm3": [1e+18, 1e+19, 1e+20, 1e+21], "seebeck_coefficient_microvolt_per_K": {"300 K": [-695, -497, -301, -120], "600 K": [-759, -560, -362, -164], "900 K": [-781, -583, -384, -182]}, "seebeck_coefficient_with_scattering_by_density_of_states_microvolt_per_K": {"300 K": [-633, -435, -243, -89], "600 K": [-724, -526, -328, -140], "900 K": [-762, -563, -365, -168]}, "seebeck_coefficient_by_axis_microvolt_per_K": {"a": {"300 K": [-686, -488, -292, -114], "600 K": [-758, -560, -362, -168], "900 K": [-787, -589, -391, -192]}, "c": {"300 K": [-699, -501, -305, -123], "600 K": [-759, -561, -362, -163], "900 K": [-778, -580, -381, -179]}}, "conductivity_over_relaxation_time_1e18_per_ohm_m_s": {"300 K": [0.0096, 0.095, 0.94, 8.1], "600 K": [0.0071, 0.071, 0.7, 6.3], "900 K": [0.0054, 0.054, 0.54, 4.8]}, "conductivity_over_relaxation_time_by_axis_1e18_per_ohm_m_s": {"a": {"300 K": [0.0043, 0.043, 0.42, 3.4], "600 K": [0.003, 0.03, 0.3, 2.6], "900 K": [0.0023, 0.023, 0.23, 2.1]}, "c": {"300 K": [0.02, 0.2, 2.0, 17], "600 K": [0.015, 0.15, 1.5, 14], "900 K": [0.012, 0.12, 1.1, 10]}}, "fermi_level_above_the_conduction_band_bottom_eV": {"300 K": [-0.15, -0.09, -0.02, 0.06], "600 K": [-0.35, -0.23, -0.11, 0.02], "900 K": [-0.58, -0.4, -0.22, -0.02]}, "conductivity_mass_in_electron_masses": {"300 K": [3.0, 3.0, 3.0, 3.5], "600 K": [4.0, 4.0, 4.0, 4.5], "900 K": [5.2, 5.2, 5.3, 5.8]}, "seebeck_mass_in_electron_masses": {"300 K": [4.8, 4.8, 4.8, 4.5], "600 K": [3.9, 3.9, 3.9, 3.5], "900 K": [3.1, 3.1, 3.1, 2.7]}, "highest_power_factor_over_relaxation_time_1e10_W_per_m_K2_s": {"300 K": 13, "600 K": 17, "900 K": 16}, "doping_at_that_power_factor_per_cm3": {"300 K": 5e+20, "600 K": 7e+20, "900 K": 9e+20}, "seebeck_coefficient_at_that_power_factor_microvolt_per_K": {"300 K": -166, "600 K": -191, "900 K": -196}, "gap_of_these_bands_eV": 6.4}, "structure": {"cell": {"a": 9.261, "c": 7.19}, "sites": [["Tm", "3a", 0, 0, 0], ["Al", "9d", 0.4445, 0, 0], ["B", "3b", 0, 0, 0.5], ["B", "9e", 0.5562, 0, 0.5], ["O", "9e", 0.1488, 0, 0.5], ["O", "9e", 0.408, 0, 0.5], ["O", "18f", 0.0327, 0.8173, 0.186]], "relaxed_in": "r²SCAN", "starting_structure": "a measured one from the Crystallography Open Database"}, "ground_state": {"method": "r²SCAN", "program": "our DFT code", "energy_above_hull_meV_per_atom": 0, "magnetic_order_without_4f_moments": "none"}, "notes_on_the_results": {"notes": ["The bands have a gap of 6.40 eV, against a gap of 6.42 eV without spin–orbit coupling. The 4f electrons of Tm are held in the core. That leaves out their moments, which would scatter the carriers, and their levels, which may lie in the gap and trap them.", "Within 0.3 eV of their bottom, the conduction bands have minima at a point near k = (0, 0, 0.58) (2 valleys). Here k is in the reciprocal axes of the conventional cell. Valleys with a barrier of under 15 meV between them count as one."]}, "run_times": {"this_property": ["VASP, r²SCAN single point, 2 runs (20 atoms): 61 s (28 k-points, light settings) and 3.0 min (5×5×5 k-mesh) on 4 vCPUs.", "VASP, r²SCAN single point with band energies (20 atoms, 4×4×4 k-mesh, bands at 145 k-points): 14 min on 4 vCPUs (Intel Xeon).", "VASP, r²SCAN+SOC single point with band energies, 2 runs (20 atoms, 4×4×4 k-mesh): 20 min (bands at 34 k-points) and 40 min (bands at 91 k-points) on 16 vCPUs (AMD EPYC).", "BoltzTraP2, band interpolation and Boltzmann transport (20 atoms, 26 bands, 85 irreducible k-points): 9 s on 4 vCPUs (Intel Xeon).", "BoltzTraP2, band interpolation and search for valleys (20 atoms, 26 bands, 85 irreducible k-points): 2 s on 4 vCPUs (Intel Xeon).", "Together these used 17 vCPU-hours."]}}